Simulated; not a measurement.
{"formula": "Zr2NbB6", "space_group": "P6/mmm", "property": "plasma frequency and Fermi velocity", "method": {"name": "r²SCAN", "program": "The DFT code and BoltzTraP2 26.3.1", "known_error": "In our tests on 28 metals, its plasma frequencies missed the measured ones by 13% in the median and were mostly too high, most of all in the magnets Fe and FeSn, at 1.7 and 2.6 times the measured."}, "notes": ["BoltzTraP2 interpolated the bands from 462 irreducible k-points. The sums over the Fermi surface are at 300 K, without spin–orbit coupling. The plasma frequency is Drude's, unscreened. All electrons are taken to have one mean free path λ, which isn't calculated. Correlations that make electrons heavier are left out."], "values": {"plasma_frequency_eV": 6.62, "rms_fermi_velocity_1e5_m_per_s": 8.94, "resistivity_times_mean_free_path_1e-16_ohm_m2": 10.3, "lowest_plasma_frequency_eV": 6.53, "highest_plasma_frequency_eV": 6.67, "resistivity_times_mean_free_path_along_best_axis_1e-16_ohm_m2": 10.2, "resistivity_times_mean_free_path_along_worst_axis_1e-16_ohm_m2": 10.3}, "structure": {"cell": {"a": 5.441, "c": 3.477}, "sites": [["Zr", "2c", "1/3", "2/3", 0], ["Nb", "1a", 0, 0, 0], ["B", "6k", 0.3306, 0, 0.5]], "relaxed_in": "r²SCAN", "starting_structure": "a calculated one from the Alexandria database"}, "ground_state": {"method": "r²SCAN", "program": "dft", "energy_above_hull_meV_per_atom": 7, "magnetic_order": "none"}, "notes_on_the_results": {"notes": ["The plasma frequency is 6.67 eV in the ab plane and 6.53 along c, with a root mean square of 6.62. On their own k-mesh, these sums have 0.21 states per eV and atom at the Fermi level.", "The resistivity times λ is 10.3 × 10⁻¹⁶ Ω m² in the ab plane and 10.2 along c, with a harmonic mean of 10.3."]}, "run_times": {"this_property": ["r²SCAN single point with band energies, 2 runs (9 atoms, 539 k-points): 9 s (bands at 84 k-points) and 11 s (bands at 190 k-points) on 4 vCPUs (AMD EPYC).", "r²SCAN single point with band energies, 3 runs (9 atoms, 539 k-points): from 5 s (bands at 462 k-points) to 7 s (bands at 320 k-points) on 16 vCPUs (AMD EPYC), summing to 19 s.", "BoltzTraP2, band interpolation and Boltzmann transport, 3 runs (9 atoms, 4 bands): from 10 s (462 irreducible k-points) to 11 s (190 irreducible k-points) on 4 vCPUs (AMD EPYC), summing to 32 s.", "Together these used 8.5 vCPU-minutes."]}}